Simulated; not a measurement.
{"formula": "MgZrPtGa", "space_group": "F-43m", "property": "relaxed structure and formation energy", "method": {"name": "r²SCAN", "program": "our DFT code", "known_error": "On alloys and other crystals with few anions or none in our tests, it missed measured formation enthalpies by 0.05 eV per atom and volumes by 1.5% on average. Its competing phases and elements may have used any of our builds. Put on one zero, their energies agreed within 0.13 meV per atom in nine of ten, but about one magnetic run in fifty ended in another state."}, "notes": ["A learned potential took the relaxation's first steps, and DFT finished it. No distortion of lower symmetry was looked for, except any that an order of spins or orbitals brings, so the crystal may be unstable against one.", "The values with spin–orbit coupling rest on a further run, with no atom moved. All the others leave it out. In our tests on six compounds, our DFT code and VASP differed by 0.01 eV per atom on average in the coupling's effect on the formation energy.", "The hull is built from a list of measured and predicted phases of these elements, in the same method. Most of those were relaxed by a learned potential and then loosely by DFT, which in a few left the potential's cell as it was.", "In our tests the cohesive energies of 22 transition metals missed by 0.4 eV per atom on average, and a compound carries its elements' errors in proportion.", "The states at the Fermi level are averaged over about 0.1 eV.", "Our list of phases has no other structure of this formula, so none was compared."], "values": {"formation_energy_eV_per_atom": -0.751, "energy_above_hull_meV_per_atom": 117, "cohesive_energy_eV_per_atom": 4.73, "band_gap_eV": 0.0, "states_at_fermi_level_per_eV_per_atom": 0.37, "unenhanced_sommerfeld_coefficient_mJ_per_K2_per_mol_of_atoms": 0.87, "density_g_per_cm3": 8.98, "volume_Å3_per_atom": 17.58, "magnetic_order": "none", "formation_energy_with_spin_orbit_eV_per_atom": -0.739, "band_gap_with_spin_orbit_eV": 0.0, "states_at_fermi_level_with_spin_orbit_per_eV_per_atom": 0.36, "dimensions_of_bonding": 3, "is_polar": false, "nearest_neighbours_Å": {"Mg–Pt": 2.84, "Zr–Ga": 2.84, "Zr–Pt": 2.84}, "neighbours": {"Mg": "4 Pt at 2.84 Å, 4 Ga at 2.84 Å and 6 Zr at 3.28 Å", "Zr": "4 Ga at 2.84 Å, 4 Pt at 2.84 Å and 6 Mg at 3.28 Å", "Pt": "4 Zr at 2.84 Å, 4 Mg at 2.84 Å and 6 Ga at 3.28 Å", "Ga": "4 Zr at 2.84 Å, 4 Mg at 2.84 Å and 6 Pt at 3.28 Å"}, "lowest_mixture_of_other_formulas": [{"formula": "ZrPtGa", "space_group": "P-62c", "share_of_atoms": 0.5, "formation_energy_eV_per_atom": -1.08, "structure_is_from": "the Materials Project"}, {"formula": "Mg3Pt", "space_group": "P6_3cm", "share_of_atoms": 0.333, "formation_energy_eV_per_atom": -0.62, "structure_is_from": "the Materials Project"}, {"formula": "ZrGa", "space_group": "I4_1/amd", "share_of_atoms": 0.167, "formation_energy_eV_per_atom": -0.724, "structure_is_from": "the Materials Project"}], "energy_above_that_mixture_meV_per_atom": 117}, "structure": {"cell": {"a": 6.553}, "sites": [["Mg", "4a", 0, 0, 0], ["Zr", "4b", 0.5, 0.5, 0.5], ["Pt", "4c", 0.25, 0.25, 0.25], ["Ga", "4d", 0.75, 0.75, 0.75]], "relaxed_in": "r²SCAN", "before_relaxation": {"source": "a calculated one from the Alexandria database", "space_group": "F-43m", "cell": {"a": 6.596}, "sites": [["Mg", "4a", 0, 0, 0], ["Zr", "4b", 0.5, 0.5, 0.5], ["Pt", "4c", 0.25, 0.25, 0.25], ["Ga", "4d", 0.75, 0.75, 0.75]]}}, "notes_on_the_results": {"notes": ["The formation energy is relative to hcp Mg, ω-Zr (lower in r²SCAN than its usual form), fcc Pt and α-Ga.", "No lower state came from starting with parallel spins."]}, "run_times": {"relaxation_and_ground_state": ["The learned potential PET-MAD, first guess at the structure, which DFT may not use (4 atoms): 12 s on 4 vCPUs (AMD EPYC).", "Our DFT code, r²SCAN single point, 4 runs (4 atoms): from 6 s (432 k-points, light settings) to 11 s (5×5×5 k-mesh, spin-polarised) on 4 vCPUs (Intel Xeon), summing to 34 s.", "Our DFT code, r²SCAN relaxation, 2 runs (4 atoms): 10 s (8×8×8 k-mesh, 4 steps) and 24 s (14×14×14 k-mesh, 3 steps) on 4 vCPUs (Intel Xeon).", "Our DFT code, r²SCAN single point with band energies (4 atoms, 9×9×9 k-mesh, bands at 108 k-points): 20 s on 4 vCPUs (Intel Xeon).", "Our DFT code, r²SCAN single point with density of states (4 atoms, 2,000 k-points): 16 s on 4 vCPUs (Intel Xeon).", "Our DFT code, r²SCAN+SOC single point with density of states (4 atoms, 2,000 k-points): 11 s on 16 vCPUs (Intel Xeon).", "Together these used 11 vCPU-minutes."]}}